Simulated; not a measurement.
{"formula": "HfO2", "space_group": "Pca2_1", "property": "point defect", "of": {"defect": "Be on Hf's site"}, "method": {"name": "r²SCAN supercell at one k-point, searched from several starting structures in PBEsol, relaxed in VASP, given its energies by single points in our DFT code, corrected for its size, and set against HSE06's band edges, with VASP's changes of energy in a larger supercell of 192 atoms", "program": "VASP 6.6.1 for the supercells' structures, with our DFT code for their energies, our DFT code for the band edges and the permittivity, and pydefect 0.10.1 for the correction", "known_error": "This sort of defect wasn't checked systematically, but donors' levels deeper than 0.1 eV were 0.4 eV from measured ones on average, and anion vacancies' 0.6 eV; formation energies were 0.5 eV off for Schottky and Frenkel pairs, nearly all in halides, and a like calculation of neutral oxygen vacancies was 0.8 eV off; those tests had no larger supercell. All those tests but the oxygen vacancies' had VASP's energies for the supercells, and not our DFT code's. The cells weren't relaxed again in our DFT code, which would usually change the energies only slightly."}, "notes": ["Charges from +2 to −2 were calculated, in a supercell of 96 atoms whose images lie 10.5 Å apart. There, at one mean-value k-point, away from Γ, VASP relaxed 54 defect structures with PBEsol, and then, with r²SCAN, the best at each charge that the defect held. A relaxation stops, often at its first step in the second functional, once it is predicted to gain under 4 meV more in the first or 8 meV in the second, and that gain is counted. One that runs out of steps may have up to 50 meV left. The size correction (after Kumagai and Oba) uses a static permittivity of 19 to 24 by axis.", "The remaining notes are on the crystal's structure and ground state.", "The gap in r²SCAN is typically 20 to 30% too narrow, by our tests."], "caution": "Some of these results are doubtful; see the notes after them.", "structure": {"cell": {"a": 5.247, "b": 5.031, "c": 5.06}, "sites": [["Hf", "4a", 0.0325, 0.233, 0], ["O", "4a", 0.133, 0.43, 0.3602], ["O", "4a", 0.2321, 0.9611, 0.7499]], "relaxed_in": "r²SCAN", "starting_structure": "a calculated one from the Materials Project"}, "values": {"host_band_gap_eV": 6.08, "stable_charges": [0, -2], "further_charges_may_be_stable": true, "transition_levels": [{"charges": "0/-2", "above_valence_band_eV": 1.47, "below_conduction_band_eV": 4.62}], "formation_energy_with_fermi_level_at_valence_band_top_eV": {"0": 4.16, "-2": 7.09}, "formation_energy_with_fermi_level_in_mid_gap_eV": 1.0, "growth_for_these_energies": {"favours_the_defect": "most", "chemical_potentials_from_elements_at_0_K_eV": {"Be": -4.86, "Hf": -9.14}, "in_equilibrium_with": ["O₂ gas at 1000 K and 1 bar", "solid BeO from the Materials Project"]}}, "ground_state": {"method": "r²SCAN", "program": "our DFT code", "energy_above_hull_meV_per_atom": 20, "magnetic_order": "none"}, "notes_on_the_results": {"notes": ["Aligned by the mean electrostatic potential, HSE06's valence-band top lies 0.71 eV below r²SCAN's, and its conduction-band bottom 0.47 eV above r²SCAN's, whose gap is 4.90 eV with the supercell's settings. These values leave out spin–orbit coupling, which narrows the ground state's gap by 0.05 eV. Unless it is said below, a deep level stays put while those edges move, so its depth changes by that edge's shift.", "The formation energies and levels are from single points in our DFT code with r²SCAN, at the same k-point, on the structures that VASP relaxed: the perfect cell's and the defect's at charges of +2, +1, 0, −1 and −2, and also as the trapped hole distorts it. The elements' energies are our DFT code's too, as the chemical potentials are. The structures, the spins, the orbitals that decide which states count, the changes in the larger supercell and the relaxation that follows a capture are VASP's. So are r²SCAN's own gap and band edges above.", "With r²SCAN, VASP also relaxed the states that are stable or nearly so in a larger supercell, of 192 atoms whose images lie 14.3 Å apart, and corrected them likewise. That changed their energies by +0.05 eV at +2, +0.03 eV at +1, +0.03 eV at 0, +0.03 eV at −1, −0.02 eV at −1 with the hole trapped and +0.05 eV at −2. The results include those changes, while the structures, the relaxation that follows a capture and any other state's energy are the first cell's. Counting from the valence-band top, the first cell alone gave (+2/+1) at 0.71 eV; (+1/0) at 1.05 eV; (0/−2) at 1.46 eV. Not all of that is settled.", "The level (0/−2) takes more than one electron at once (negative U), and there the charge −1 lies 0.21 eV higher with its hole self-trapped (and its self-interaction taken out).", "At a charge of −2, it has 3 O at 1.55 to 1.60 Å, where Hf had 7 O at 2.03 to 2.24 Å (of which 4 O are now 2.90 to 3.32 Å away), and lies 1.0 Å off the site. At a charge of 0, it has 4 O at 1.64 to 1.77 Å, where Hf had 7 O at 2.03 to 2.24 Å (of which 3 O are now 2.53 to 3.05 Å away), and lies 0.8 Å off the site, and one O atom has moved 1.2 Å towards the defect's site, and two O have formed a bond of 1.51 Å. At a charge of +1, with one unpaired electron and 54% of the atoms' spin on one O, it has 4 O at 1.60 to 1.74 Å, where Hf had 7 O at 2.03 to 2.24 Å (of which 3 O are now 2.52 to 3.03 Å away), and lies 0.9 Å off the site, and one O atom has moved 1.4 Å towards the defect's site, and two O have formed a bond of 1.38 Å. At a charge of +2, it has 4 O at 1.63 to 1.75 Å, where Hf had 7 O at 2.03 to 2.24 Å (of which 3 O are now 2.47 to 2.53 Å away), and lies 0.9 Å off the site, and one O atom has moved 1.8 Å off its site, and two O have formed a bond of 1.47 Å.", "The following capture's numbers are only for information, and aren't settled, since one of its two states is never stable. At a charge of −1 the defect can capture an electron from the conduction-band bottom, which frees 4.83 eV. The atoms then move, by 3.2 amu^½ Å in mass-weighted distance, and give 1.25 eV to phonons, so the emission peaks at 3.58 eV. Of that relaxation, 0.33 eV is the correction for the cell's size, mostly for the ions' polarisation beyond it. The motion and its forces are only those within the cell. By the forces that set off that motion, the phonons' mean energy is 57 meV, and so the Huang–Rhys factor is 22. That makes the band 0.63 eV wide at half its height in the cold, and 0.70 eV at 300 K. The two states' parabolas cross 2.6 eV up, which is the classical barrier to capture without light. Any error in HSE06's gap passes into these energies. This capture is at the level (−1/−2), 1.25 eV above the valence-band top and 4.83 eV below the conduction-band bottom. That isn't among the levels above, since the state at a charge of −1 misses being stable by 0.21 eV where it comes nearest. In that state the hole traps itself. 62% of its orbital is on one O, with 18% on another O nearby. The first O's 3 bonds to Hf, of 2.06 to 2.12 Å, lengthen by between 0.05 and 0.16 Å.", "At a charge of +1, but for the move of the valence-band top to HSE06's, holes are bound hardly more deeply than in the perfect crystal, if at all, and may lie on the host. So that charge isn't counted. Whether a charge more positive than 0 is stable isn't known, since that turns on an energy that this method can't give.", "These numbers aren't settled, and are only for information. With the Fermi level at the valence-band top, the formation energy came out at 2.43 eV at a charge of +2 and 3.11 eV at +1. Counted from the valence-band top, the runs put the level (+2/+1) at 0.69 eV and the level (+1/0) at 1.04 eV.", "With the Fermi level at the valence-band top, the formation energy is 5.83 eV at a charge of −1. By these runs that charge is never stable.", "O₂ is taken as no richer than at 1000 K and 1 bar, and all else is at 0 K. With the Fermi level less than 2.54 eV below the conduction-band bottom its energy is below zero, so it would form until it had pushed the Fermi level back.", "This Be has no valence electron left to give once the defect's charge is −2, so at 0 and +2 the further holes are on the host's atoms. Only the nearest neighbours are listed, so longer bonds may be left out. HSE06 often makes so wide a gap too narrow, by a few tenths of an eV or, in the widest, by over 2 eV, so levels may lie further from one edge or both than is given, and one just inside the true gap may be missed. The edges' error also passes into the formation energies of charged states, and of those with a shallow or localised carrier.", "This defect has no settled list of stable charges in HSE06 or DD-RSH-CAM, so the functionals aren't compared on those, or on whether it has donor or acceptor levels. The one level that can be compared is (0/−2): r²SCAN, HSE06 and DD-RSH-CAM put it 24%, 25% and 31% of the way up their gaps, and differ by 7% of the gap. Levels that aren't settled in HSE06 or DD-RSH-CAM are left out of this comparison, and the functionals may differ more on those. These results aren't independent: each hybrid starts from r²SCAN's structures and spins and tries no other charge, and r²SCAN takes HSE06's band edges. The programs differ too, since r²SCAN's energies are our DFT code's and a hybrid's are VASP's, which can account for part of any disagreement. In r²SCAN, the two programs put this defect's levels up to 0.08 eV apart, or 1.2% of the gap.", "The remaining notes are on the crystal's structure and ground state.", "The crystal lies 20 meV per atom above another structure of this formula, a measured one (COD 1528988) in space group P2_1/c."]}, "run_times": {"this_property": ["Our DFT code, r²SCAN single point, 8 runs: from 13 s (12 atoms, 96 k-points) to 2.1 min (96 atoms, 1 k-point, spin-polarised, charged cell) on 4 vCPUs, summing to 9.6 min.", "Our DFT code, HSE06 single point with band energies (12 atoms, 36 k-points, bands at 10 k-points): 60 s on 16 vCPUs (AMD EPYC).", "Our DFT code, r²SCAN single point with band energies, 2 runs (12 atoms, 128 k-points): 17 s (bands at 4 k-points) and 42 s (bands at 18 k-points) on 4 vCPUs.", "Our DFT code, r²SCAN DFPT Γ-point phonons, permittivity and Born charges with their ground state (12 atoms, 96 k-points, further k-points of its own for the field's response): 32 s on 16 vCPUs (AMD EPYC).", "pydefect, finite-size charge corrections, 52 runs: 2 to 8 s each on 4 vCPUs, summing to 2.6 min.", "Its runs, timed or not, include those on the perfect crystal, and any on an element, but not those behind its hull of competing phases."]}}